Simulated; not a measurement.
{"formula": "BiCuPtS3", "space_group": "P2_12_12_1", "property": "point defect", "of": {"defect": "Pt on Cu's site"}, "method": {"name": "r²SCAN supercell at one k-point, searched from several starting structures in PBEsol, corrected for its size, and set against HSE06's band edges", "program": "VASP 6.6.1, with our DFT code for the band edges and the permittivity, and pydefect 0.10.1 for the correction", "known_error": "This sort of defect wasn't checked systematically, but donors' levels deeper than 0.1 eV were 0.4 eV from measured ones on average, and anion vacancies' 0.6 eV; formation energies were 0.5 eV off for Schottky and Frenkel pairs, nearly all in halides, and a like calculation of neutral oxygen vacancies was 0.8 eV off."}, "notes": ["Charges from +3 to −1 were calculated, in a supercell of 96 atoms whose images lie 12.6 Å apart. There, at one mean-value k-point, away from Γ, VASP relaxed 18 defect structures with PBEsol, and then, with r²SCAN, the best at each charge that the defect held. A relaxation stops, often at its first step in the second functional, once it is predicted to gain under 4 meV more in the first or 8 meV in the second, and that gain is counted. One that runs out of steps may have up to 50 meV left. The size correction (after Kumagai and Oba) uses a static permittivity of 26 to 30 by axis.", "Where Pt has a partly filled d or f shell, its levels are less sure, since r²SCAN misplaces such a shell. This method has missed carriers that trap themselves on low-spin Co in its oxides, so it may miss one on Pt here, and a level near a band edge may in truth be deeper.", "Each charge's spin was chosen at a k-point that splits degenerate levels, and in PBEsol unless another came close there, so a higher one may be the true one. Only the nearest neighbours are listed, so longer bonds may be left out.", "The remaining notes are on the crystal's structure and ground state.", "The ground state's band edges weren't searched for again with spin–orbit coupling, so its gap with that may be too wide. The ground state's two gaps alone don't show whether spin–orbit coupling has inverted the bands.", "r²SCAN puts Cu's and Ag's filled d levels too high, so such a compound's gap is typically 0.6 to 1.1 eV too narrow, and can close.", "With spin–orbit coupling a gap in r²SCAN is usually too narrow, unless the bands are inverted, so it needn't be nearer the real one than the gap without."], "caution": "Some of these results are doubtful; see the notes after them.", "values": {"host_band_gap_eV": 1.28, "stable_charges": [1, 0, -1], "further_charges_may_be_stable": true, "transition_levels": [{"charges": "+1/0", "above_valence_band_eV": null, "below_conduction_band_eV": null}, {"charges": "0/-1", "above_valence_band_eV": null, "below_conduction_band_eV": null}], "formation_energy_with_fermi_level_at_valence_band_top_eV": {"+1": null, "0": null, "-1": 2.21}, "formation_energy_with_fermi_level_in_mid_gap_eV": null, "growth_for_these_energies": {"favours_the_defect": "most", "chemical_potentials_from_elements_at_0_K_eV": {"Pt": -0.49, "Cu": -0.34}, "in_equilibrium_with": ["solid PtS from the Materials Project", "solid PtBi₂ from the Materials Project", "solid Bi₂S₃ from the Materials Project"]}, "opposite_growth": {"chemical_potentials_from_elements_at_0_K_eV": {"Pt": -0.97, "Cu": -0.2}, "in_equilibrium_with": ["solid Bi₂S₃ from the Materials Project", "solid Cu₃S₂ (structure by analogy)", "solid CuS from the Materials Project"], "adds_to_formation_energy_eV": 0.62}, "unpaired_electrons": {"+1": 2, "0": 1, "-1": 0}}, "structure": {"cell": {"a": 4.951, "b": 7.755, "c": 12.642}, "sites": [["Bi", "4a", 0.0901, 0.1191, 0.1307], ["Cu", "4a", 0.0226, 0.119, 0.4389], ["Pt", "4a", 0.0049, 0.6324, 0.7496], ["S", "4a", 0.2342, 0.6357, 0.9127], ["S", "4a", 0.2392, 0.1266, 0.9109], ["S", "4a", 0.2379, 0.3809, 0.704]], "relaxed_in": "r²SCAN", "starting_structure": "a calculated one from the Materials Project"}, "ground_state": {"method": "r²SCAN", "program": "our DFT code", "energy_above_hull_meV_per_atom": 0, "magnetic_order": "none"}, "notes_on_the_results": {"notes": ["Aligned by the mean electrostatic potential, HSE06's valence-band top lies 0.56 eV below r²SCAN's, and its conduction-band bottom 0.04 eV above r²SCAN's, whose gap is 0.67 eV with the supercell's settings. These values leave out spin–orbit coupling, which narrows the ground state's gap by 0.21 eV. Unless it is said below, a deep level stays put while those edges move, so its depth changes by that edge's shift.", "It isn't clear whether one of its orbitals shifts with a band edge from r²SCAN to HSE06, which leaves its acceptor level (between 0.42 and 0.83 eV above the valence-band top) unsettled.", "At a charge of +1, with two unpaired electrons and 37% of the atoms' spin on one Pt, it has 4 S at 2.29 to 2.41 Å, where Cu had 4 S at 2.28 Å. At a charge of 0, with one unpaired electron and 38% of the atoms' spin on one Pt, it has 4 S at 2.28 to 2.58 Å, where Cu had 4 S at 2.28 Å, and lies 0.4 Å off the site. At a charge of −1, it has 4 S at 2.28 to 2.58 Å, where Cu had 4 S at 2.28 Å, and lies 0.5 Å off the site.", "The following capture's numbers are only for information, and aren't settled, since the energy of one of its two charges isn't. At a charge of +1 the defect can capture an electron from the conduction-band bottom, which frees 0.70 eV. The atoms then move, by 7.3 amu^½ Å in mass-weighted distance, and give 0.20 eV to phonons, so the emission peaks at 0.50 eV. Of that relaxation, 0.03 eV is the correction for the cell's size, mostly for the ions' polarisation beyond it. The motion and its forces are only those within the cell. By the forces that set off that motion, the phonons' mean energy is 15 meV, and so the Huang–Rhys factor is 14. That makes the band 0.13 eV wide at half its height in the cold, and 0.25 eV at 300 K. The two states' parabolas cross 0.31 eV up, which is the classical barrier to capture without light. Any error in HSE06's gap passes into these energies.", "These numbers aren't settled, and are only for information. With the Fermi level at the valence-band top, the formation energy came out at 0.87 eV at a charge of +2, 0.81 eV at +1 and 1.38 eV at 0. Counted from the valence-band top, the runs put the level (+1/0) at 0.57 eV and the level (0/−1) at 0.83 eV. In mid-gap the formation energy came out at 1.38 eV.", "With the Fermi level at the valence-band top, the formation energy is 2.29 eV at a charge of +3. By these runs that charge is never stable, and in a larger cell the defect may not keep it."]}, "run_times": {"this_property": ["Our DFT code, r²SCAN single point (24 atoms, 24 k-points): 28 s on 4 vCPUs (AMD EPYC).", "Our DFT code, HSE06 single point with band energies (24 atoms, 54 k-points, bands at 7 k-points): 7.6 min on 32 vCPUs (AMD EPYC).", "Our DFT code, r²SCAN single point with band energies (24 atoms, 48 k-points, bands at 4 k-points): 53 s on 4 vCPUs (AMD EPYC).", "Our DFT code, r²SCAN DFPT Γ-point phonons, permittivity and Born charges with their ground state (24 atoms, 96 k-points, 288-point k-mesh for the density and further k-points of its own for the field's response): 14 min on 16 vCPUs (AMD EPYC).", "pydefect, finite-size charge corrections, 21 runs: 2 to 4 s each on 4 vCPUs, summing to 47 s.", "Its runs, timed or not, include those on the perfect crystal, and any on an element, but not those behind its hull of competing phases."]}}